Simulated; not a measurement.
{"material": "amorphous Ti₀.₈Ca₀.₂O₁.₈ on Si", "family": "amorphous insulators on silicon, germanium and other cubic channels", "design": {"channel": "Si", "host": "Ti", "guest": "Ca", "share": 0.2, "nitrogen": 0}, "what": "one periodic stack of amorphous Ti₀.₈Ca₀.₂O₁.₈ and Si(001), with two interfaces", "formula": "Ca8Ti32O88Si88", "method": "A stack is periodic, with two abrupt interfaces on Si(001), and has no native oxide, interlayer, hydrogen or fixed charge. The insulator has just enough extra anions to take the electrons of the faces' cut bonds. The insulator was melted and quenched between the faces by the learned potential PET-MAD, with every mass set to 25 u, under restraints that keep the channel whole, its back bonds free of anions, the anions apart and the film unpolarised. Then r²SCAN relaxed it for up to about eight steps at one k-point, with the channel's inner planes held, and lined up the two sides by the potentials at their atoms. The insulator's edges are medians over 6 cells of the glass alone, which PET-MAD quenched and r²SCAN relaxed. They are from PBE0 with 1/ε∞ of exact exchange, in one snapshot of PET-MAD's zero-point and 300 K vibrations. The channel's edges are HSE06's at r²SCAN's lattice, with the valence edge raised as spin–orbit coupling raises r²SCAN's. The code is our DFT code, but for the channel's lattice and spin–orbit shift and the glass's ε∞, which are VASP's.", "check_against_measurements": {"summary": "This method failed its check, against internal photoemission from one group on 12 channels and photoemission from seven groups on silicon. Between channels, a change in the insulator's conduction edge over the channel's valence edge was 0.68 eV off (root mean square), where 0.5 was allowed and predicting no change gives 0.70. A change of insulator was 0.69 eV off for electrons, against 0.64, and 0.87 for holes, against 0.92. Without silica, both were about twice as far off as predicting no change. Against internal photoemission, the conduction edges of insulators other than silica lay 0.5 eV too low on silicon, on average, and 0.5 eV too high on germanium. Barriers for holes were 0.7 eV too high on average, and Al₂O₃'s and HfO₂'s on silicon 0.9 to 2.3 eV too high. Nine of the alloy channels weren't compared, SiGe among them. The channel's gap, which the barrier for electrons subtracts, is unchecked, as are the density, the permittivity and the bonds.", "properties": {}}, "caveats": ["The potential feels no long-range field, and it sets where the ions near the interface end up, and so the interface's dipole. Melting eight pairs again in r²SCAN moved their mean barriers by up to 0.7 eV, and the standard errors leave that out.", "A stack has a gap if r²SCAN gives it over 0.3 eV at its one k-point. The others are averaged in, and the mean is unsound if they are the majority.", "By our own rule, a cell is partly crystallised if its cations' strongest Bragg peak is over half a perfect crystal's. Glassy ones have 0.15 to 0.4 of it, and some lie between.", "The hybrid's gaps of these glasses can miss those of real films by about 2 eV either way. Silica's is 9.9 eV against a measured 8.9 (Afanas'ev and Stesmans, 2000)."], "against_photoemission": "This very pair wasn't compared. In the check's TiO₂ on Si, the barrier for holes is 1.13 eV above one group's measured value. This design may miss by another amount.", "this_stack": {"electron_barrier_ev": 0.381, "hole_barrier_ev": 3.427, "r2scan_gap_at_one_k_point_ev": 0.047}, "mean_of_all_stacks": {"electron_barrier_ev": 0.418, "hole_barrier_ev": 3.389, "percent_with_a_gap": 70.0}, "partly_crystallised": false, "strongest_bragg_peak_of_the_cations": 0.264, "mean_atom_of_the_channel_faces": {"bonds_to_insulator_anions": 2.062, "bonds_to_insulator_cations": 0.0, "bonds_along_the_face": 0.0, "share_with_under_four_bonds": 0.0}, "largest_force_left_ev_angstrom": 0.097, "quench_ps": 14.1, "structure_from_learned_potential": {"lattice_angstrom": [[10.88, 0.0, 0.0], [0.0, 10.88, 0.0], [0.0, 0.0, 30.725]], "sites_fractional": [["Si", 0.0071, 0.0256, 0.4472], ["Si", 0.2536, 0.1599, 0.4612], ["Si", 0.0235, 0.5161, 0.4421], ["Si", 0.221, 0.7351, 0.4408], ["Si", 0.5349, 0.0033, 0.4372], ["Si", 0.7123, 0.232, 0.4446], ["Si", 0.517, 0.5326, 0.4445], ["Si", 0.7457, 0.7164, 0.451], ["Si", 0.1234, 0.3828, 0.3955], ["Si", 0.3749, 0.1102, 0.4001], ["Si", 0.1119, 0.8794, 0.3998], ["Si", 0.3748, 0.6341, 0.3994], ["Si", 0.6134, 0.3782, 0.4008], ["Si", 0.8669, 0.1311, 0.4021], ["Si", 0.6486, 0.8621, 0.3993], ["Si", 0.874, 0.6162, 0.3994], ["Si", 0.9977, 0.2503, 0.3557], ["Si", 0.2459, 0.9953, 0.3546], ["Si", 0.9943, 0.7479, 0.3549], ["Si", 0.2543, 0.5031, 0.3543], ["Si", 0.4929, 0.2489, 0.356], ["Si", 0.7552, 0.0005, 0.3547], ["Si", 0.5042, 0.7549, 0.355], ["Si", 0.7467, 0.4946, 0.355], ["Si", 0.125, 0.125, 0.3098], ["Si", 0.375, 0.375, 0.3098], ["Si", 0.125, 0.625, 0.3098], ["Si", 0.375, 0.875, 0.3098], ["Si", 0.625, 0.125, 0.3098], ["Si", 0.875, 0.375, 0.3098], ["Si", 0.625, 0.625, 0.3098], ["Si", 0.875, 0.875, 0.3098], ["Si", 0.0, 0.0, 0.2656], ["Si", 0.25, 0.25, 0.2656], ["Si", 0.0, 0.5, 0.2656], ["Si", 0.25, 0.75, 0.2656], ["Si", 0.5, 0.0, 0.2656], ["Si", 0.75, 0.25, 0.2656], ["Si", 0.5, 0.5, 0.2656], ["Si", 0.75, 0.75, 0.2656], ["Si", 0.125, 0.375, 0.2213], ["Si", 0.375, 0.125, 0.2213], ["Si", 0.125, 0.875, 0.2213], ["Si", 0.375, 0.625, 0.2213], ["Si", 0.625, 0.375, 0.2213], ["Si", 0.875, 0.125, 0.2213], ["Si", 0.625, 0.875, 0.2213], ["Si", 0.875, 0.625, 0.2213], ["Si", 0.0, 0.25, 0.177], ["Si", 0.25, 0.0, 0.177], ["Si", 0.0, 0.75, 0.177], ["Si", 0.25, 0.5, 0.177], ["Si", 0.5, 0.25, 0.177], ["Si", 0.75, 0.0, 0.177], ["Si", 0.5, 0.75, 0.177], ["Si", 0.75, 0.5, 0.177], ["Si", 0.125, 0.125, 0.1328], ["Si", 0.375, 0.375, 0.1328], ["Si", 0.125, 0.625, 0.1328], ["Si", 0.375, 0.875, 0.1328], ["Si", 0.625, 0.125, 0.1328], ["Si", 0.875, 0.375, 0.1328], ["Si", 0.625, 0.625, 0.1328], ["Si", 0.875, 0.875, 0.1328], ["Si", 0.0005, 0.9983, 0.0876], ["Si", 0.2541, 0.2506, 0.088], ["Si", 0.9977, 0.4999, 0.0884], ["Si", 0.2538, 0.75, 0.0879], ["Si", 0.4978, 0.9984, 0.0876], ["Si", 0.7555, 0.2494, 0.0888], ["Si", 0.5004, 0.4963, 0.0886], ["Si", 0.7507, 0.7514, 0.0876], ["Si", 0.1267, 0.3765, 0.0454], ["Si", 0.3787, 0.1271, 0.042], ["Si", 0.1305, 0.8764, 0.0435], ["Si", 0.3764, 0.6195, 0.0439], ["Si", 0.6346, 0.3775, 0.0453], ["Si", 0.8802, 0.1282, 0.0428], ["Si", 0.6187, 0.8695, 0.0428], ["Si", 0.8779, 0.6277, 0.0431], ["Si", 0.0298, 0.2361, 0.9988], ["Si", 0.2313, 0.0227, 0.9983], ["Si", 0.0255, 0.732, 0.9998], ["Si", 0.2265, 0.5201, 0.0002], ["Si", 0.5351, 0.2316, 0.0023], ["Si", 0.7302, 0.0175, 0.0039], ["Si", 0.5187, 0.716, 0.9975], ["Si", 0.7372, 0.5192, 0.9987], ["Ti", 0.9386, 0.0189, 0.5572], ["O", 0.3867, 0.0199, 0.7161], ["Ti", 0.5897, 0.4392, 0.6295], ["O", 0.9768, 0.0967, 0.6133], ["O", 0.7611, 0.4682, 0.8728], ["O", 0.6268, 0.626, 0.4598], ["O", 0.4458, 0.4956, 0.4891], ["O", 0.1077, 0.5697, 0.792], ["O", 0.8817, 0.6342, 0.6479], ["Ti", 0.3857, 0.367, 0.9216], ["O", 0.2842, 0.965, 0.9539], ["O", 0.2687, 0.686, 0.7303], ["O", 0.5845, 0.0119, 0.8166], ["Ca", 0.1983, 0.7491, 0.8178], ["O", 0.6361, 0.3756, 0.6822], ["O", 0.9174, 0.8714, 0.5821], ["Ti", 0.8969, 0.3816, 0.9126], ["Ti", 0.3268, 0.4057, 0.5163], ["Ti", 0.2632, 0.0334, 0.5917], ["O", 0.1151, 0.1217, 0.8522], ["O", 0.3808, 0.9228, 0.5695], ["Ti", 0.6005, 0.7161, 0.6713], ["O", 0.2107, 0.2791, 0.6599], ["O", 0.1244, 0.9562, 0.5673], ["O", 0.8197, 0.5873, 0.7965], ["O", 0.2497, 0.7946, 0.4897], ["Ti", 0.1843, 0.5363, 0.7373], ["O", 0.1135, 0.6348, 0.4569], ["O", 0.1271, 0.5483, 0.6821], ["Ti", 0.5853, 0.8597, 0.8456], ["O", 0.7364, 0.8467, 0.7961], ["O", 0.4594, 0.4562, 0.8805], ["O", 0.1082, 0.1364, 0.4533], ["O", 0.0488, 0.4183, 0.6127], ["Ti", 0.3524, 0.9164, 0.5118], ["O", 0.9207, 0.996, 0.8883], ["O", 0.7899, 0.0959, 0.5543], ["Ti", 0.0681, 0.4176, 0.8169], ["O", 0.3321, 0.2282, 0.8944], ["O", 0.5004, 0.2997, 0.9567], ["Ca", 0.7022, 0.0968, 0.9042], ["O", 0.1282, 0.1274, 0.9867], ["O", 0.442, 0.7993, 0.6788], ["O", 0.8503, 0.2388, 0.8887], ["Ti", 0.4876, 0.5508, 0.8317], ["Ti", 0.8103, 0.7271, 0.7616], ["O", 0.5052, 0.5709, 0.6966], ["O", 0.814, 0.7479, 0.4958], ["O", 0.6304, 0.62, 0.9843], ["O", 0.4883, 0.923, 0.48], ["O", 0.2694, 0.3008, 0.4759], ["Ti", 0.0236, 0.5897, 0.6333], ["Ti", 0.024, 0.9536, 0.7438], ["Ca", 0.749, 0.3438, 0.8133], ["Ti", 0.0724, 0.2582, 0.6282], ["O", 0.944, 0.9982, 0.7996], ["Ti", 0.0706, 0.8907, 0.6259], ["O", 0.9568, 0.2351, 0.6775], ["O", 0.3247, 0.4345, 0.7331], ["O", 0.995, 0.3077, 0.9547], ["Ca", 0.3257, 0.6177, 0.6593], ["O", 0.6201, 0.6015, 0.6217], ["O", 0.6303, 0.059, 0.7396], ["Ca", 0.5278, 0.9903, 0.6544], ["O", 0.7447, 0.2904, 0.492], ["O", 0.9891, 0.9378, 0.6774], ["O", 0.7074, 0.7158, 0.7168], ["Ca", 0.0147, 0.7627, 0.516], ["O", 0.7699, 0.131, 0.825], ["O", 0.1248, 0.7348, 0.6259], ["O", 0.4035, 0.133, 0.6206], ["O", 0.9568, 0.2787, 0.8065], ["Ca", 0.2749, 0.2205, 0.7292], ["Ti", 0.2598, 0.1953, 0.8429], ["Ti", 0.9475, 0.1123, 0.8455], ["O", 0.2171, 0.9682, 0.6425], ["O", 0.7855, 0.2818, 0.7438], ["Ti", 0.6655, 0.2213, 0.7105], ["O", 0.6588, 0.8355, 0.6375], ["Ti", 0.3388, 0.8405, 0.9172], ["O", 0.1903, 0.4773, 0.5401], ["O", 0.4449, 0.7525, 0.9539], ["O", 0.9716, 0.979, 0.4969], ["Ti", 0.7559, 0.0166, 0.7828], ["O", 0.9558, 0.7953, 0.7504], ["O", 0.8007, 0.4557, 0.9573], ["O", 0.5577, 0.4582, 0.7851], ["O", 0.6333, 0.1251, 0.9838], ["O", 0.0097, 0.4449, 0.8713], ["O", 0.9754, 0.4673, 0.4887], ["O", 0.9319, 0.3047, 0.5554], ["O", 0.1265, 0.6259, 0.9855], ["Ti", 0.8629, 0.8624, 0.9159], ["O", 0.6054, 0.6768, 0.8454], ["Ti", 0.4736, 0.0392, 0.7693], ["O", 0.9718, 0.6022, 0.5668], ["Ti", 0.8812, 0.0841, 0.6686], ["O", 0.4192, 0.4212, 0.6329], ["O", 0.6727, 0.3519, 0.5877], ["Ti", 0.7738, 0.2635, 0.5494], ["O", 0.4306, 0.8677, 0.7756], ["O", 0.9661, 0.7986, 0.9578], ["O", 0.618, 0.1179, 0.4556], ["O", 0.3957, 0.315, 0.5569], ["O", 0.1914, 0.1986, 0.5856], ["Ca", 0.7751, 0.7149, 0.5885], ["Ti", 0.9742, 0.25, 0.7437], ["O", 0.217, 0.345, 0.8225], ["Ti", 0.3371, 0.8498, 0.7279], ["O", 0.0876, 0.1287, 0.7432], ["Ti", 0.0237, 0.454, 0.5466], ["O", 0.2828, 0.4535, 0.9571], ["O", 0.7799, 0.9625, 0.9585], ["O", 0.5032, 0.253, 0.731], ["O", 0.8696, 0.7215, 0.8817], ["O", 0.3594, 0.6235, 0.8165], ["O", 0.4414, 0.8879, 0.8724], ["O", 0.3561, 0.1339, 0.7979], ["O", 0.1804, 0.9007, 0.7526], ["O", 0.7172, 0.1247, 0.6612], ["Ti", 0.4956, 0.4342, 0.7297], ["O", 0.2215, 0.7712, 0.8895], ["Ti", 0.7707, 0.6189, 0.8529], ["Ti", 0.3374, 0.2791, 0.6125], ["O", 0.0771, 0.3788, 0.7456], ["O", 0.693, 0.8918, 0.8867], ["O", 0.8612, 0.0562, 0.7292], ["O", 0.2903, 0.0683, 0.5022]]}, "structure_after_r2scan": {"lattice_angstrom": [[10.88, 0.0, 0.0], [0.0, 10.88, 0.0], [0.0, 0.0, 30.725]], "sites_fractional": [["Si", 0.0055, 0.0253, 0.4456], ["Si", 0.2517, 0.161, 0.4596], ["Si", 0.0279, 0.5131, 0.4401], ["Si", 0.2212, 0.7348, 0.4405], ["Si", 0.535, 0.0042, 0.4373], ["Si", 0.7121, 0.2326, 0.4427], ["Si", 0.5143, 0.5326, 0.4436], ["Si", 0.7438, 0.7157, 0.4494], ["Si", 0.1344, 0.3738, 0.3965], ["Si", 0.3753, 0.1096, 0.3997], ["Si", 0.1112, 0.8784, 0.3997], ["Si", 0.3734, 0.6338, 0.3987], ["Si", 0.6121, 0.3789, 0.4001], ["Si", 0.8674, 0.1326, 0.4008], ["Si", 0.6476, 0.8627, 0.3991], ["Si", 0.8745, 0.6143, 0.3994], ["Si", 0.9998, 0.2528, 0.3553], ["Si", 0.2455, 0.9948, 0.3545], ["Si", 0.9939, 0.7468, 0.3547], ["Si", 0.2525, 0.5025, 0.3538], ["Si", 0.493, 0.2482, 0.3555], ["Si", 0.7546, 0.0007, 0.3543], ["Si", 0.5039, 0.7547, 0.3547], ["Si", 0.7464, 0.4946, 0.3546], ["Si", 0.125, 0.125, 0.3098], ["Si", 0.375, 0.375, 0.3098], ["Si", 0.125, 0.625, 0.3098], ["Si", 0.375, 0.875, 0.3098], ["Si", 0.625, 0.125, 0.3098], ["Si", 0.875, 0.375, 0.3098], ["Si", 0.625, 0.625, 0.3098], ["Si", 0.875, 0.875, 0.3098], ["Si", 0.0, 0.0, 0.2656], ["Si", 0.25, 0.25, 0.2656], ["Si", 0.0, 0.5, 0.2656], ["Si", 0.25, 0.75, 0.2656], ["Si", 0.5, 0.0, 0.2656], ["Si", 0.75, 0.25, 0.2656], ["Si", 0.5, 0.5, 0.2656], ["Si", 0.75, 0.75, 0.2656], ["Si", 0.125, 0.375, 0.2213], ["Si", 0.375, 0.125, 0.2213], ["Si", 0.125, 0.875, 0.2213], ["Si", 0.375, 0.625, 0.2213], ["Si", 0.625, 0.375, 0.2213], ["Si", 0.875, 0.125, 0.2213], ["Si", 0.625, 0.875, 0.2213], ["Si", 0.875, 0.625, 0.2213], ["Si", 0.0, 0.25, 0.177], ["Si", 0.25, 0.0, 0.177], ["Si", 0.0, 0.75, 0.177], ["Si", 0.25, 0.5, 0.177], ["Si", 0.5, 0.25, 0.177], ["Si", 0.75, 0.0, 0.177], ["Si", 0.5, 0.75, 0.177], ["Si", 0.75, 0.5, 0.177], ["Si", 0.125, 0.125, 0.1328], ["Si", 0.375, 0.375, 0.1328], ["Si", 0.125, 0.625, 0.1328], ["Si", 0.375, 0.875, 0.1328], ["Si", 0.625, 0.125, 0.1328], ["Si", 0.875, 0.375, 0.1328], ["Si", 0.625, 0.625, 0.1328], ["Si", 0.875, 0.875, 0.1328], ["Si", 0.0011, 0.9982, 0.0877], ["Si", 0.2544, 0.2501, 0.0879], ["Si", 0.9983, 0.4993, 0.0881], ["Si", 0.2539, 0.7497, 0.088], ["Si", 0.4984, 0.9973, 0.0876], ["Si", 0.7551, 0.2494, 0.0886], ["Si", 0.5009, 0.4954, 0.0886], ["Si", 0.7516, 0.7498, 0.0875], ["Si", 0.1271, 0.3755, 0.0449], ["Si", 0.3779, 0.1249, 0.0418], ["Si", 0.1304, 0.8758, 0.0434], ["Si", 0.3763, 0.6185, 0.0441], ["Si", 0.6332, 0.376, 0.0445], ["Si", 0.8807, 0.1278, 0.0427], ["Si", 0.6184, 0.8671, 0.0427], ["Si", 0.8778, 0.6259, 0.0423], ["Si", 0.0302, 0.2346, 0.9988], ["Si", 0.2306, 0.0215, 0.9982], ["Si", 0.0272, 0.7309, 0.9999], ["Si", 0.2276, 0.5194, 0.0002], ["Si", 0.5338, 0.2284, 0.002], ["Si", 0.7311, 0.015, 0.005], ["Si", 0.5185, 0.7136, 0.9978], ["Si", 0.7363, 0.5172, 0.9983], ["Ti", 0.9314, 0.0199, 0.5553], ["O", 0.3829, 0.0193, 0.7146], ["Ti", 0.5807, 0.4379, 0.6273], ["O", 0.9667, 0.0978, 0.6117], ["O", 0.7553, 0.4615, 0.8708], ["O", 0.6241, 0.6265, 0.4587], ["O", 0.4448, 0.4951, 0.4888], ["O", 0.1067, 0.5719, 0.7917], ["O", 0.8741, 0.6386, 0.6452], ["Ti", 0.3828, 0.3624, 0.921], ["O", 0.2841, 0.9636, 0.9535], ["O", 0.2618, 0.6856, 0.7288], ["O", 0.5757, 0.0018, 0.8158], ["Ca", 0.2105, 0.7486, 0.8172], ["O", 0.6264, 0.3763, 0.6801], ["O", 0.9093, 0.8726, 0.5802], ["Ti", 0.8961, 0.3788, 0.9126], ["Ti", 0.3248, 0.4049, 0.5158], ["Ti", 0.2533, 0.0368, 0.5906], ["O", 0.1076, 0.1206, 0.849], ["O", 0.3758, 0.9277, 0.5699], ["Ti", 0.5913, 0.7146, 0.6694], ["O", 0.1987, 0.2798, 0.6586], ["O", 0.1155, 0.9601, 0.5658], ["O", 0.8186, 0.5879, 0.7959], ["O", 0.2537, 0.7955, 0.4889], ["Ti", 0.1753, 0.5376, 0.7359], ["O", 0.1148, 0.6337, 0.4566], ["O", 0.1175, 0.5524, 0.6804], ["Ti", 0.5833, 0.8539, 0.8471], ["O", 0.7298, 0.8431, 0.7955], ["O", 0.4592, 0.4435, 0.878], ["O", 0.1059, 0.1354, 0.4533], ["O", 0.0395, 0.4216, 0.6117], ["Ti", 0.3539, 0.9191, 0.5115], ["O", 0.9159, 0.9915, 0.8865], ["O", 0.7826, 0.0993, 0.5518], ["Ti", 0.0598, 0.4196, 0.8152], ["O", 0.3167, 0.2291, 0.8941], ["O", 0.498, 0.29, 0.9549], ["Ca", 0.7017, 0.0953, 0.9063], ["O", 0.1282, 0.1264, 0.9854], ["O", 0.433, 0.7986, 0.6759], ["O", 0.8521, 0.2336, 0.8888], ["Ti", 0.489, 0.5437, 0.8308], ["Ti", 0.8018, 0.7259, 0.7602], ["O", 0.4952, 0.5708, 0.6946], ["O", 0.809, 0.7475, 0.495], ["O", 0.63, 0.6184, 0.9836], ["O", 0.4931, 0.9255, 0.4811], ["O", 0.2669, 0.3012, 0.4757], ["Ti", 0.0159, 0.593, 0.6311], ["Ti", 0.0103, 0.9569, 0.7416], ["Ca", 0.7396, 0.3407, 0.8111], ["Ti", 0.0591, 0.2603, 0.6269], ["O", 0.9335, 0.9987, 0.798], ["Ti", 0.0606, 0.8928, 0.624], ["O", 0.9445, 0.2369, 0.6756], ["O", 0.314, 0.4343, 0.7315], ["O", 0.9947, 0.3079, 0.9545], ["Ca", 0.316, 0.6172, 0.6576], ["O", 0.6141, 0.5998, 0.6201], ["O", 0.6187, 0.0654, 0.7415], ["Ca", 0.515, 0.9864, 0.6488], ["O", 0.7438, 0.2952, 0.4899], ["O", 0.9772, 0.9394, 0.675], ["O", 0.695, 0.7158, 0.7157], ["Ca", 0.0089, 0.764, 0.5141], ["O", 0.7599, 0.13, 0.825], ["O", 0.1171, 0.7373, 0.623], ["O", 0.3917, 0.1371, 0.6205], ["O", 0.9466, 0.2811, 0.805], ["Ca", 0.2676, 0.2168, 0.7267], ["Ti", 0.2508, 0.1965, 0.8417], ["Ti", 0.9387, 0.112, 0.845], ["O", 0.2072, 0.9703, 0.6412], ["O", 0.7762, 0.2824, 0.7415], ["Ti", 0.6537, 0.2201, 0.7084], ["O", 0.65, 0.833, 0.6348], ["Ti", 0.3365, 0.836, 0.918], ["O", 0.1895, 0.475, 0.5418], ["O", 0.4439, 0.7484, 0.9539], ["O", 0.9654, 0.9786, 0.495], ["Ti", 0.7473, 0.0152, 0.7824], ["O", 0.9434, 0.7961, 0.7472], ["O", 0.7973, 0.4549, 0.9556], ["O", 0.5546, 0.4544, 0.7832], ["O", 0.6342, 0.1222, 0.9843], ["O", 0.0041, 0.4439, 0.8702], ["O", 0.9791, 0.463, 0.4871], ["O", 0.9252, 0.3071, 0.5549], ["O", 0.1281, 0.6254, 0.9849], ["Ti", 0.8621, 0.8595, 0.9169], ["O", 0.604, 0.6711, 0.8455], ["Ti", 0.4624, 0.0324, 0.7698], ["O", 0.9687, 0.6042, 0.5644], ["Ti", 0.8687, 0.0836, 0.6667], ["O", 0.4095, 0.4241, 0.6307], ["O", 0.6646, 0.3511, 0.5858], ["Ti", 0.7678, 0.2655, 0.5473], ["O", 0.4098, 0.865, 0.7747], ["O", 0.9708, 0.7994, 0.9573], ["O", 0.6171, 0.1201, 0.4551], ["O", 0.3917, 0.311, 0.5557], ["O", 0.1802, 0.2015, 0.5838], ["Ca", 0.7669, 0.715, 0.5851], ["Ti", 0.9622, 0.2546, 0.742], ["O", 0.2079, 0.3443, 0.82], ["Ti", 0.3239, 0.8523, 0.7246], ["O", 0.0748, 0.1321, 0.7409], ["Ti", 0.0215, 0.4546, 0.5452], ["O", 0.2846, 0.454, 0.9564], ["O", 0.7817, 0.9606, 0.9591], ["O", 0.4896, 0.2566, 0.7267], ["O", 0.8614, 0.7146, 0.8847], ["O", 0.3613, 0.6153, 0.8147], ["O", 0.4365, 0.8813, 0.872], ["O", 0.3484, 0.1324, 0.7971], ["O", 0.1689, 0.9037, 0.7468], ["O", 0.7017, 0.1224, 0.6602], ["Ti", 0.4855, 0.4342, 0.7278], ["O", 0.2211, 0.7651, 0.8896], ["Ti", 0.7691, 0.6135, 0.8527], ["Ti", 0.3241, 0.2816, 0.6109], ["O", 0.0625, 0.3861, 0.7444], ["O", 0.6888, 0.8912, 0.8878], ["O", 0.8467, 0.0529, 0.7275], ["O", 0.2891, 0.0683, 0.5006]]}, "definitions": "The barrier for holes is the channel's valence edge less the insulator's, and that for electrons is the insulator's conduction edge less the channel's. By our own rule, the glass's valence edge passes over one filled level for every 20 anions, which in oxides usually puts it 0.2 to 0.7 eV under the highest, and with nitrogen can put it further. Its conduction edge passes over up to as many empty levels that are spread over fewer than ten atoms.", "run_times": ["r²SCAN and HSE06 on the channel's crystal in our DFT code (8 atoms): 26 s on 16 vCPUs (Intel Xeon).", "melt, quench and vibrations of the glass with PET-MAD, 6 runs (112 atoms): 832 to 1,968 s each on 4 vCPUs (AMD EPYC, Intel Xeon).", "r²SCAN relaxation of the glass in our DFT code, 6 runs (112 atoms): 443 to 1,408 s each on 16 vCPUs (Intel Xeon).", "levels of the glass in our DFT code, once with HSE06 and twice with dielectric-dependent PBE0, 6 runs (112 atoms): 625 to 1,072 s each on 16 vCPUs (Intel Xeon).", "melt and quench of the insulator on the channel with PET-MAD, 10 runs (216 atoms): 428 to 1,258 s each on 16 vCPUs (AMD EPYC, Intel Xeon).", "r²SCAN relaxation of the stack in our DFT code, 10 runs (216 atoms): 122 to 504 s each on 16 vCPUs (AMD EPYC, Intel Xeon)."]}